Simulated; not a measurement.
{"formula": "Mn3Sn(PO4)6", "space_group": "P1", "property": "refractive index and optical absorption", "method": {"name": "r²SCAN+U by independent particles, moved to HSE06's gap, without excitons, local fields, phonons or spin–orbit coupling", "program": "dft", "known_error": "We have no test on magnets, and in our tests on 54 other crystals with direct gaps over 1.2 eV, it missed the refractive index measured below the gap by 3% on average."}, "notes": ["HSE06 can hold up moments and open a false gap in a compound that is really a metal, as many with one d electron or a mixed valence are.", "The onsets share the error of HSE06's gap. In our tests on 44 magnetic insulators of 3d metals, HSE06 missed the measured gap, mostly an edge of absorption, by 0.7 eV on average, and was usually too wide.", "The remaining notes are on the crystal's structure and ground state.", "In our tests on oxides, the gap in r²SCAN with a U missed measured ones by 0.5 eV on average, and was about as often too wide as too narrow.", "r²SCAN+U can choose the wrong magnetic order, or give one to a crystal that really has none."], "caution": "Some of these results are doubtful; see the notes after them.", "structure": {"cell": {"a": 8.186, "b": 8.209, "c": 8.637, "alpha": 61.69, "beta": 89.78, "gamma": 60.17}, "sites": [["Mn", "1a", 0, 0, 0], ["Mn", "1a", 0.2105, 0.577, 0.6297], ["Mn", "1a", 0.7126, 0.5916, 0.1074], ["Sn", "1a", 0.499, 0.018, 0.4697], ["P", "1a", 0.0955, 0.0883, 0.2974], ["P", "1a", 0.3173, 0.0859, 0.8084], ["P", "1a", 0.3974, 0.518, 0.3008], ["P", "1a", 0.6014, 0.503, 0.8111], ["P", "1a", 0.8303, 0.7826, 0.3029], ["P", "1a", 0.8966, 0.7922, 0.8056], ["O", "1a", 0.1029, 0.6681, 0.7878], ["O", "1a", 0.1143, 0.0637, 0.1301], ["O", "1a", 0.1531, 0.8698, 0.4726], ["O", "1a", 0.1675, 0.0214, 0.8473], ["O", "1a", 0.2029, 0.6993, 0.139], ["O", "1a", 0.2309, 0.1589, 0.3113], ["O", "1a", 0.2427, 0.3028, 0.7987], ["O", "1a", 0.3434, 0.1123, 0.6268], ["O", "1a", 0.36, 0.4883, 0.4824], ["O", "1a", 0.4576, 0.4433, 0.7907], ["O", "1a", 0.4735, 0.3077, 0.3016], ["O", "1a", 0.5144, 0.9013, 0.9676], ["O", "1a", 0.5446, 0.5864, 0.265], ["O", "1a", 0.5571, 0.7098, 0.635], ["O", "1a", 0.5862, 0.5347, 0.9748], ["O", "1a", 0.621, 0.9047, 0.3115], ["O", "1a", 0.7434, 0.9384, 0.6188], ["O", "1a", 0.8132, 0.3119, 0.8502], ["O", "1a", 0.8517, 0.9687, 0.1577], ["O", "1a", 0.8601, 0.6176, 0.2502], ["O", "1a", 0.8662, 0.6125, 0.9488], ["O", "1a", 0.8772, 0.9496, 0.8629], ["O", "1a", 0.8811, 0.2727, 0.2607], ["O", "1a", 0.9814, 0.6494, 0.4913]], "relaxed_in": "r²SCAN+U (U = 1.7 eV on Mn)", "starting_structure": "a calculated one from the Materials Project"}, "values": {"refractive_index_at_long_wavelengths": 2.85, "electronic_permittivity": 8.14, "refractive_index_at_589_nm": 2.13, "refractive_index_at_589_nm_by_polarisation": {"at 56° from b": 1.47, "at 25° from c": 2.27, "at 17° from a": 2.51}, "birefringence_at_long_wavelengths": 0.592, "birefringence_at_589_nm": 1.044, "abbe_number": null, "onset_of_direct_absorption_at_1_per_μm_eV": 0.79, "onset_above_band_gap_eV": 0.02, "onset_of_direct_absorption_at_10_per_μm_eV": 0.84, "direct_absorption_at_589_nm_per_μm": 7.8, "efficiency_of_an_ideal_solar_cell_0.5_μm_thick_by_direct_absorption_percent": 24.7}, "ground_state": {"method": "r²SCAN+U", "program": "dft", "energy_above_hull_meV_per_atom": 87, "magnetic_order": "antiferromagnetic", "kind_of_order_is_decided_in_this_method": false}, "notes_on_the_results": {"notes": ["Every transition is moved up by 0.61 eV, which makes the least direct gap 0.79 eV, as in HSE06. The band gap in HSE06 is 0.77 eV, and without phonons nothing is absorbed between the two.", "The transition across r²SCAN+U's least direct gap is forbidden or nearly so: its Kane energy 2|p|²/m is under 0.01 eV. No transition at that point up to 3.0 eV higher has a mean Kane energy of 1 eV. But absorption is strong just above that gap, so the transition across the least direct gap doesn't describe the edge.", "Up to 8 eV, the mean ε₂, smoothed by 0.1 eV, has 5 peaks, of which the lowest in energy and the most prominent are 13 at 1.0 eV, 1.9 at 2.2 eV, 2.9 at 3.4 eV and 3.2 at 4.3 eV.", "Light of 589 nm lies above the direct gap, so the index there is the real part of a complex one, which we haven't tested and which can change fast with the wavelength. The mean index rises by 0.1522 from 656 to 486 nm, for an Abbe number of 7.4, which doesn't count, since the crystal absorbs at or near those wavelengths.", "Sunlight (AM1.5G) offers 56.4 mA/cm² above the band gap of 0.77 eV, of which a film 500 nm thick on a mirror, with no reflection at its front, absorbs 54.9. With only the radiative loss of a perfect absorber with that gap, a film's efficiency would be 24.7%. That is as uncertain as the absorption near the edge.", "The shift exceeds the gap that it corrects, so the strength of the absorption near the edge is uncertain. Where that absorption is strong, the index is uncertain too, even at long wavelengths. In a magnet one shift for all transitions is crude, and those within an ion's own shell, which colour many such crystals, are missing.", "The remaining notes are on the crystal's structure and ground state.", "The crystal's relaxation began in space group R3 with 34 atoms in the primitive cell, and didn't keep that symmetry.", "The magnetic order is undecided, since the lowest states are too close to rank with confidence.", "Against the structure on which the magnetic orders were first compared, the lowest one's relaxation shifts atoms by up to 0.20 Å.", "The magnetic order is in doubt, since the runs that ranked the orders may have filled the orbitals differently.", "The ground state's band edges weren't searched for again with spin–orbit coupling, so its gap with that may be too wide."]}, "run_times": {"this_property": ["HSE06 single point with band energies, 3 runs (68 atoms, 8 k-points, spin-polarised): from 4.4 min to 7.4 min (both of those: bands at 6 k-points) on 32 vCPUs (Intel Xeon), summing to 17 min.", "PBEsol+U single point, 6 runs (68 atoms, 4 k-points, spin-polarised): 9 to 15 s each on 16 vCPUs, summing to 74 s.", "PBEsol+U search for the lowest filling of the orbitals (68 atoms, 4 k-points, spin-polarised, light settings): 61 s on 16 vCPUs (AMD EPYC).", "r²SCAN+U single point with independent-particle optics (68 atoms, 108 k-points, 450 bands, k·p interpolation between the k-points, spin-polarised): 27 min on 32 vCPUs (Intel Xeon).", "r²SCAN+U single point with independent-particle optics (68 atoms, 108 k-points, 1 k-point for the optics, 106 empty bands, spin-polarised): 9.9 min on 32 vCPUs (Intel Xeon).", "Together these used 29 vCPU-hours."]}}